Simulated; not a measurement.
{"title": "F• breaking the last Si–Si back bond of (*Si)SiF₃, on Si(111), with one H on each top Si atom (after 2 HF)", "sort": "a radical's attack on the last back bond", "process": "chemical etching, by neutral molecules or atoms in a vacuum, with no ions, light or solvent", "equation": "(*Si)SiF₃ + F(g) → *Si• + SiF₄(g)", "notation": "A star marks an atom that is bound to the rest of the solid, a dot a dangling bond, and (g) one molecule or atom in the gas.", "surface": "Si(111), with one H on each top Si atom. On the reacting Si atom, F took the place of H. The surface had already been through (*Si)₃SiF + HF(g) → (*Si)₂SiF₂ + *SiH. Then came (*Si)₂SiF₂ + HF(g) → (*Si)SiF₃ + *SiH. Each earlier step gave the lowest such product that a search found, whatever its barrier.", "molecules": ["F, fluorine atom"], "series": [{"series": "A radical breaks one of a surface atom's bonds (the etchant: F; the atom's end groups: F₃; the atom's bonds to the solid: 1; the atom that the radical attacks: the reacting one; the earlier steps: 2 × HF; the kind of bond: one to the solid)", "what_changes": "the surface and its site", "here": "Si(111), with one H on each top Si atom; site 1; (*Si)SiF₃; bond to *Si (a back bond)"}, {"series": "A radical breaks one of a surface atom's bonds (the etchant: F; the surface: Si(111), with one H on each top Si atom; the site: 1; the atom's end groups at first: F; the atom that the radical attacks: the reacting one; the kind of bond: one to the solid; the earlier steps' gas: HF)", "what_changes": "the number of earlier steps on that atom", "here": "2, (*Si)SiF₃, bond to *Si (a back bond)"}, {"series": "A radical breaks one of a surface atom's bonds (the etchant: X; the surface: Si(111), with one H on each top Si atom; the site: 1; the bond: to *Si (a back bond); the atom's end groups: X₃; the atom's bonds to the solid: 1; the atom that the radical attacks: the reacting one; the earlier steps: 2 × HX)", "what_changes": "the halogen X", "here": "F"}], "method": {"slab": "The slab was cut from the bulk crystal, with 3 bilayers and an H-capped back. The lowest bilayer and its H are held. For this record DFT relaxed all but the 27 held atoms of the slab's 76 (Si₅₄H₁₉F₃), in a periodic cell of 11.53 by 11.53 Å at 120° (1.15 nm²) that is 25 Å high.", "dft": "Plane-wave PAW DFT, with a cutoff of 570 eV (around which the plane waves fade out), a 2×2 mesh of k-points shifted from Γ by 0.5 and 0.5 of a step, Gaussian smearing of 0.01 eV and a dipole correction. Each gas is one molecule in a box, at the same cutoff. Structures were converged on r²SCAN+rVV10's own forces, to 0.03 eV/Å unless a doubt says otherwise, by our optimiser, in which a learned potential only chooses the next point. Each energy is then a single point with a search for lower electronic states, magnetic ones included. The values in HSE06-D3(BJ), rev-vdW-DF2 and RPBE are such single points on r²SCAN+rVV10's structures, and not those methods' own minima or saddles. RPBE has no dispersion term, so can put a state that dispersion binds, as it does a large adsorbed molecule, far too high.", "search": "Paths were searched with the potential PET-MAD (PET-MAD-S 1.6, learned from r²SCAN without spin), with D3(BJ) added. From 1 choice of reacting atoms it relaxed 80 poses with the bonds half made, tried to climb from 3 of them to saddles, and drove the bonds from 10 other starts, and found 10 paths, repeats included. One of the lowest paths was then tried in DFT. A lower path, or another reaction altogether, may exist. Any barrier between the gas and the path's start wasn't searched for in DFT. Beside those counts, a second search from 23 new starts, with another learned potential, offered DFT no further path. Paths that begin after some other reaction were refused. That was so for 3 of the first search's tries, so another reaction may come first. The lowest product was also sought by a second search, from new starts.", "zero_point_terms": "They are harmonic, from the vibrations of 11 atoms at and around the reacting bonds, with all the others held.", "warnings": "The optimiser's points go through the program's interface for dynamics, which can warn of a trajectory's energy whenever the search jumps to an unrelated structure. A real change of electronic state at a given structure shows against its single point, and is then listed as a doubt."}, "known_errors": ["For five abstractions of H from silanes and germane by H or Br atoms in the gas, whose measured activation energies are 0.03 to 0.22 eV, r²SCAN+rVV10 and HSE06-D3(BJ) gave no barrier, and CCSD(T) on r²SCAN+rVV10's paths was 67% too low, so all missed our mark. The highest step of one atom's removal didn't predict the measured activation energies of eight whole etches of Si and SiO₂, and missed our mark. Three of those, all by halogens or their atoms, had a stage for which no path to a stable product was found, and the other five were off by 0.8 eV on average (about 80%).", "In a random 44 steps with a whole barrier, a harder search from another seed moved that by a mean 0.04 eV (3%), and lowered no highest saddle by over 0.05 eV, but in two it found only a barrier 0.3 or 0.5 eV (5 or 48%) higher. Of eight with a partial or stray path, it lowered one by 1.05 eV (75% of those barriers' mean). Of 11 with no barrier, it gave a saddle in one. ", "Energies are electronic ones, extrapolated to no smearing, with no zero-point, thermal or entropy terms and no spin–orbit coupling. They hold for this slab and coverage, and the slab's size wasn't varied for this case.", "A surface that earlier steps prepared may not be in its lowest form. ", "The earlier steps leave the group in a pit, where its neighbours' new atoms can press on it, and its leaving relieves that strain. "], "doubts": ["Semilocal DFT spreads an unpaired electron too widely, which usually lowers a radical's barriers, and can remove them.", "Some of these results are doubtful; see the notes after them."], "reacting_bonds": {"mechanism_searched": "The radical binds to the reacting Si atom, and the bond parts. An attack on the bond's other atom is another step.", "site_and_mechanism": "directly", "bonds_to_form": ["Si46–F77"], "bonds_to_break": ["Si46–Si45"]}, "outcome": "No barrier was found along this path. DFT followed it downhill to the reacted state. It starts 0.44 eV below the reactants apart, with the gas's nearest atom 3.1 Å from one of the surface's. The step's largest rise is from the path's end to the products apart.", "values": [{"quantity": "barrier from the path's start to its end", "definition": "No saddle was found, in r²SCAN+rVV10. The other methods didn't test that.", "eV": {"r²SCAN+rVV10": 0.0}}, {"quantity": "largest rise", "definition": "Each method's own largest rise from one state to a later one, between the reactants and the products, among the states that it calculated. In r²SCAN+rVV10 it's from the path's end to the products apart.", "eV": {"r²SCAN+rVV10": 0.2, "HSE06-D3(BJ)": 0.23, "RPBE": 0.0}, "zero_point_term_to_add_eV": {"r²SCAN+rVV10": -0.01}}, {"quantity": "reaction energy", "definition": "The energy of the products apart less that of the reactants apart. It's negative where the step releases energy. The surface after was relaxed from this path's end, and may not be in its lowest form.", "eV": {"r²SCAN+rVV10": -4.59, "HSE06-D3(BJ)": -4.38, "rev-vdW-DF2": -4.69, "RPBE": -5.02}, "agreement": "The slab's 3 methods with dispersion agree on the sign, and span 0.31 eV, or 7% of r²SCAN+rVV10's value. RPBE, without dispersion, has the same sign as r²SCAN+rVV10.", "zero_point_term_to_add_eV": {"r²SCAN+rVV10": 0.05}}, {"quantity": "reaction energy before anything leaves", "definition": "The energy of the path's end less that of the reactants apart.", "eV": {"r²SCAN+rVV10": -4.79, "HSE06-D3(BJ)": -4.61, "rev-vdW-DF2": -4.94, "RPBE": -4.86}, "agreement": "The slab's 3 methods with dispersion agree on the sign, and span 0.33 eV, or 7% of r²SCAN+rVV10's value. RPBE, without dispersion, has the same sign as r²SCAN+rVV10.", "zero_point_term_to_add_eV": {"r²SCAN+rVV10": 0.06}}, {"quantity": "desorption energy of what leaves", "definition": "The energy of the products apart less that of the path's end. It includes the surface's relaxation afterwards, and no barrier to it was searched for.", "eV": {"r²SCAN+rVV10": 0.2, "HSE06-D3(BJ)": 0.23}, "zero_point_term_to_add_eV": {"r²SCAN+rVV10": -0.01}}], "notes": ["A separate search over sites and conformers found no product of this equation alone that lies more than 0.05 eV below this path's.", "rev-vdW-DF2's values are less sure, since the program warned of the surface after the step (changed spin)."], "states": {"about": "All of these are r²SCAN+rVV10's, unless a key names another method. An atom's number is its place in the cell, and a bonded neighbour is any atom within about 1.3 times the sum of the covalent radii, which at a saddle can be a mere contact. Energies count from the surface before the step, with any arriving gas far away. Stiff vibrations are the harmonic ones above 1300 cm⁻¹, of the atoms around the reacting bonds alone. Bader's charges are left out where their basins were doubtful, and on a slab with covalent bonds between like atoms, where their signs can mislead. Löwdin's are on another scale, and are too positive by the electrons that their orbitals miss, as their mean shows. Atoms' moments are Hirshfeld's. A slab's gap and edges are those of the whole thin slab at its k-points, surface states and underside included, so they aren't the material's own. Those points omit Γ, so they can overstate even the slab's gap, and serve only to compare states. Where a molecule has no bound empty level, its LUMO is a state of its box. The dipole is the whole cell's, and is positive where its positive end is on top.", "in_order": [{"state": "the surface before the step", "is": "a minimum", "lengths_Å": {"Si46–Si45": 2.35}, "stiff_vibrations_per_cm": [2158, 2176], "bonded_neighbours_Å": {"Si45": "Si54 2.34, Si48 2.35, Si46 2.35, Si30 2.44", "Si46": "F75 1.59, F72 1.59, F73 1.59, Si45 2.35"}, "loewdin_charges_e": {"Si45": -0.07, "Si46": 1.66, "mean of all atoms": 0.04}, "gap_eV": {"r²SCAN+rVV10": 1.47, "HSE06-D3(BJ)": 1.9}, "band_edges_from_the_vacuum_eV": {"r²SCAN+rVV10": {"highest_filled": -5.45, "lowest_empty": -3.98}, "HSE06-D3(BJ)": {"highest_filled": -5.71, "lowest_empty": -3.81}}}, {"state": "the arriving gas", "is": "an atom of F", "bonded_neighbours_Å": {"F77": "none"}, "loewdin_charges_e": {"F77": 0.0, "mean of all atoms": 0.0}, "moments_muB": {"molecule": 1.0, "F77": 1.0}}, {"state": "the path's start", "is": "no minimum, but the point from which DFT's free relaxation began, as the potential's search placed it", "energy_eV": -0.44, "lengths_Å": {"Si46–F77": 3.43, "Si46–Si45": 2.38}}, {"state": "the path's end", "is": "a minimum", "energy_eV": -4.79, "lengths_Å": {"Si46–F77": 1.56, "Si46–Si45": 4.22}, "stiff_vibrations_per_cm": [2152, 2156], "bonded_neighbours_Å": {"Si45": "Si48 2.32, Si30 2.33, Si54 2.34", "Si46": "F72 1.56, F77 1.56, F75 1.56, F73 1.56", "F77": "Si46 1.56"}, "loewdin_charges_e": {"Si45": 0.01, "Si46": 2.17, "F77": -0.46, "mean of all atoms": 0.04}, "moments_muB": {"cell": 1.0, "Si45": 0.48}, "gap_eV": {"r²SCAN+rVV10": 0.59, "HSE06-D3(BJ)": 0.92}, "dipole_e_Å": 0.03}, {"state": "the surface after the step", "is": "a minimum", "stiff_vibrations_per_cm": [2149, 2151], "bonded_neighbours_Å": {"Si45": "Si48 2.32, Si54 2.33, Si30 2.33"}, "loewdin_charges_e": {"Si45": 0.01, "mean of all atoms": 0.04}, "moments_muB": {"cell": 1.0, "Si45": 0.52}, "gap_eV": {"r²SCAN+rVV10": 0.81, "HSE06-D3(BJ)": 1.13}, "band_edges_from_the_vacuum_eV": {"r²SCAN+rVV10": {"highest_filled": -4.72, "lowest_empty": -3.91}, "HSE06-D3(BJ)": {"highest_filled": -4.91, "lowest_empty": -3.78}}, "dipole_e_Å": 0.01}, {"state": "the leaving gas", "is": "a molecule of SiF₄", "lengths_Å": {"Si46–F77": 1.56}, "bonded_neighbours_Å": {"Si46": "F75 1.56, F77 1.56, F73 1.56, F72 1.56", "F77": "Si46 1.56"}, "loewdin_charges_e": {"Si46": 2.19, "F77": -0.47, "mean of all atoms": 0.06}, "homo_lumo_gap_eV": {"r²SCAN+rVV10": 10.51, "HSE06-D3(BJ)": 11.53}}]}, "structures": {"about": "Positions in Å of the reacting groups and the atoms that hold them, with the vacuum along +z. The minima and saddles are r²SCAN+rVV10's. The slab is periodic in its plane, so two bonded atoms may be printed a cell apart.", "the path's start": "Si30 3.85 2.30 11.59; Si45 3.85 2.10 14.04; Si46 3.94 3.28 16.11; Si48 5.83 0.96 14.57; Si54 1.87 0.97 14.56; F72 3.69 2.11 17.12; F73 5.36 3.88 16.45; F75 2.87 4.40 16.39; F77 4.04 4.07 19.44", "the path's end": "Si30 3.84 2.23 11.45; Si45 3.85 2.22 13.78; Si46 3.82 3.75 17.71; Si48 5.76 1.14 14.53; Si54 1.92 1.14 14.54; F72 3.93 2.20 17.81; F73 5.02 4.33 16.89; F75 2.48 4.14 17.01; F77 3.84 4.37 19.14"}, "notes_on_the_results": {"doubts": ["The single point of the path's end, whose energy is the one used, lies 0.06 eV below the run that made its structure, so the two are probably in different electronic states.", "The program warned of the electronic state or energy of the path's end (changed spin)."]}, "run_times": ["r²SCAN+rVV10 relaxation, with the learned potential PET-MAD choosing the steps, 9 runs (72 to 76 atoms): 26 to 178 s each on 16 vCPUs (AMD EPYC, Intel Xeon).", "r²SCAN+rVV10 single point, with a search for lower electronic states, 13 runs (72 to 77 atoms): 39 to 621 s each on 16 vCPUs (AMD EPYC, Intel Xeon).", "search for the lowest product with the learned potential PET-MAD and D3(BJ), 3 runs (74 to 77 atoms): 66 to 186 s each on 16 vCPUs (AMD EPYC, Intel Xeon).", "r²SCAN+rVV10 relaxation of a molecule in the DFT code, with the learned potential PET-MAD choosing the steps, 4 runs (1 to 5 atoms): 11 to 34 s each on 8 vCPUs (AMD EPYC, Intel Xeon).", "r²SCAN+rVV10 single point of a molecule in the DFT code, with a search for lower electronic states, 4 runs (1 to 5 atoms): 17 to 22 s each on 8 vCPUs (AMD EPYC).", "relaxations with the learned potential PET-MAD and D3(BJ) (76 atoms): 205 s on 8 vCPUs (AMD EPYC).", "search for the step's paths with the learned potential PET-MAD and D3(BJ) (77 atoms): 653 s on 16 vCPUs (AMD EPYC).", "starts for a second search with the learned potential PET-MAD and D3(BJ) (77 atoms): 169 s on 8 vCPUs (AMD EPYC).", "searches for saddles and their ends with a learned potential, and not DFT (77 atoms): 9 s on one shared H100.", "r²SCAN+rVV10 search for saddles and their ends in the DFT code, with the learned potential PET-MAD choosing the steps, 2 runs (77 atoms): 1,836 to 2,557 s each on 16 vCPUs (AMD EPYC, Intel Xeon).", "first guesses at the step's saddles with the learned potential PET-MAD and D3(BJ) (77 atoms): 142 s on 16 vCPUs (AMD EPYC).", "relaxations with a learned potential, and not DFT (72 atoms): 4 s on one shared H100.", "checks of the proposed structures with the learned potential PET-MAD and D3(BJ) (77 atoms): 19 s on 8 vCPUs (Intel Xeon).", "rev-vdW-DF2 single point of a molecule in the DFT code, with a search for lower electronic states, 2 runs (1 to 5 atoms): 17 s each on 8 vCPUs (AMD EPYC).", "RPBE single point of a molecule in the DFT code, with a search for lower electronic states, 2 runs (1 to 5 atoms): 8 to 10 s each on 8 vCPUs (AMD EPYC).", "HSE06-D3(BJ) single point of a molecule in the DFT code, with a search for lower electronic states, 2 runs (1 to 5 atoms): 10 to 16 s each on 8 vCPUs (AMD EPYC).", "rev-vdW-DF2 single point, with a search for lower electronic states (76 atoms): 43 s on 16 vCPUs (AMD EPYC).", "RPBE single point, with a search for lower electronic states (76 atoms): 30 s on 16 vCPUs (AMD EPYC).", "HSE06-D3(BJ) single point, with a search for lower electronic states (76 atoms): 18 s on one H200.", "rev-vdW-DF2 single points on 2 structures in the DFT code, with a search for lower electronic states (77 atoms): 205 s on 16 vCPUs (Intel Xeon).", "RPBE single points on 2 structures in the DFT code, with a search for lower electronic states (77 atoms): 150 s on 16 vCPUs (AMD EPYC).", "HSE06-D3(BJ) single points on 2 structures in the DFT code, with a search for lower electronic states (77 atoms): 34 s on one H200.", "r²SCAN+rVV10 force constants by finite differences in the DFT code, 3 runs (72 to 77 atoms): 404 to 830 s each on 16 vCPUs (AMD EPYC).", "r²SCAN+rVV10 force constants by finite differences in the DFT code, 2 runs (1 to 5 atoms): 24 to 86 s each on 8 vCPUs (AMD EPYC)."]}